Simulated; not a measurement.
{"formula": "Cd(HF)(AsF6)2", "space_group": "P2_1/c", "property": "effective masses", "method": {"name": "r²SCAN without spin–orbit coupling or phonons, as the bare bands' conductivity masses, averaged over each edge's carriers at 300 K", "program": "The DFT code and BoltzTraP2 26.3.1", "known_error": "We have no test on bands as narrow as its holes', whose masses depend strongly on the functional, and whose real carriers often hop as small polarons, while in our tests the electrons' masses of 12 semiconductors were 8% off HSE06's."}, "notes": ["A carrier's mass is the harmonic mean over directions.", "The distance to the next band is the least at one k-point, among the states within 0.1 eV of the edge.", "A density-of-states mass gives the effective density of states at 300 K, and can lie under the conductivity mass where a band isn't parabolic.", "Values are capped at 50 mₑ. A heavier mass is only rough, and the interpolation's noise can make it far too light.", "Coordinates of k are in the reciprocal axes of the conventional cell.", "The remaining notes are on the crystal's structure and ground state.", "The gap of a halide in r²SCAN is typically 25 to 35% too narrow, by our tests."], "caution": "Some of these results are doubtful; see the notes after them.", "structure": {"cell": {"a": 9.411, "b": 9.345, "c": 10.562, "beta": 104.02}, "sites": [["Cd", "4e", 0.2571, 0.1718, 0.0111], ["As", "4e", 0.0036, 0.6252, 0.2986], ["As", "4e", 0.4919, 0.6667, 0.6766], ["H", "4e", 0.1876, 0.036, 0.5941], ["F", "4e", 0.0476, 0.2249, 0.0756], ["F", "4e", 0.0487, 0.5252, 0.176], ["F", "4e", 0.1054, 0.2588, 0.8166], ["F", "4e", 0.1063, 0.5118, 0.4203], ["F", "4e", 0.1485, 0.0214, 0.2054], ["F", "4e", 0.1502, 0.7341, 0.3126], ["F", "4e", 0.2402, 0.0773, 0.5381], ["F", "4e", 0.3452, 0.723, 0.1569], ["F", "4e", 0.3497, 0.0654, 0.8178], ["F", "4e", 0.3896, 0.5407, 0.5676], ["F", "4e", 0.3954, 0.2069, 0.2201], ["F", "4e", 0.4582, 0.5799, 0.807], ["F", "4e", 0.4621, 0.253, 0.9587]], "relaxed_in": "r²SCAN", "starting_structure": "a measured one from the Crystallography Open Database"}, "values": {"electron_mass_mₑ": 0.74, "electron_masses_by_direction_mₑ": {"at 17° from the normal to the ab plane": 0.69, "at 17° from a": 0.74, "along b": 0.78}, "electron_density_of_states_mass_mₑ": 0.72, "effective_density_of_conduction_states_at_300_K_per_cm3": 1.5e+19, "conduction_bottom_at": "Γ", "distance_to_the_next_conduction_band_eV": 0.98, "hole_mass_mₑ": "over 50", "hole_masses_by_direction_mₑ": {"at 10° from [10−1]": 32, "along b": "over 50", "at 3° from [101]": "over 50"}, "hole_density_of_states_mass_mₑ": 25, "effective_density_of_valence_states_at_300_K_per_cm3": 3.1e+21, "valence_top_at": "near k = (0.29, 0, −0.28)", "distance_to_the_next_valence_band_eV": 0.0}, "ground_state": {"method": "r²SCAN", "program": "dft", "energy_above_hull_meV_per_atom": 0, "magnetic_order": "none"}, "notes_on_the_results": {"notes": ["Holes, whose edge lies at a point near k = (0.29, 0, −0.28): 32.4 mₑ at 10° from [10−1], 130 along b and 230 at 3° from [101], with a harmonic mean of 70. Their density-of-states mass, with all bands and valleys, is 24.7 mₑ. At the edge's own wavevector, the next band lies 0.03 eV lower. Among the states within 0.1 eV of the edge, that vertical distance falls to zero.", "A check of the slopes at some points suggests that the interpolation makes the holes about 9% too heavy."]}, "run_times": {"this_property": ["r²SCAN single point with band energies, 8 runs (68 atoms, 12 k-points): from 14 s (bands at 1 k-point) to 4.2 min (bands at 160 k-points) on 16 vCPUs (Intel Xeon), summing to 18 min.", "BoltzTraP2, band interpolation and Boltzmann transport (68 atoms, 24 bands, 302 irreducible k-points): 5 s on 4 vCPUs (AMD EPYC).", "Together these used 4.9 vCPU-hours."]}}